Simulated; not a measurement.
{"formula": "Li2AgPbF8", "space_group": "Cmmm", "property": "band gap", "method": {"name": "HSE06, without phonons or spin–orbit coupling, but for the values that name the coupling", "program": "dft", "known_error": "We have no test on such magnets, and in our tests on 44 magnetic insulators of 3d metals HSE06 missed the measured gap by 0.7 eV on average."}, "notes": ["Whether the gap is direct is judged in the zone of the magnetic cell, which is twice as large as the crystal's primitive cell and folds its bands.", "That is with the moments along c, and is only an estimate, since a magnet's band edges may be other states in the two methods.", "The remaining notes are on the crystal's structure and ground state.", "r²SCAN can choose the wrong magnetic order, or give one to a crystal that really has none."], "values": {"band_gap_eV": 3.05, "gap_type": "indirect, but nearly direct", "least_direct_gap_eV": 3.08, "band_gap_with_spin_orbit_eV": 3.03, "sizes_of_the_largest_moments_within_atomic_spheres_μB": {"Ag": 0.6, "F": 0.11}}, "structure": {"cell": {"a": 6.65, "b": 6.591, "c": 6.945}, "sites": [["Li", "4k", 0, 0, 0.2192], ["Ag", "2b", 0.5, 0, 0], ["Pb", "2c", 0.5, 0, 0.5], ["F", "4g", 0.1935, 0, 0], ["F", "4h", 0.1942, 0, 0.5], ["F", "8n", 0, 0.2908, 0.2715]], "relaxed_in": "r²SCAN", "starting_structure": "a calculated one from the Alexandria database"}, "ground_state": {"method": "r²SCAN", "program": "dft", "energy_above_hull_meV_per_atom": 57, "band_gap_eV": 1.33, "band_gap_with_spin_orbit_eV": 1.31, "magnetic_order": "antiferromagnetic"}, "notes_on_the_results": {"notes": ["The gap with spin–orbit coupling is HSE06's, less the 0.02 eV that the coupling takes from the gap in r²SCAN on this structure."]}, "run_times": {"this_property": ["HSE06 single point with band energies (24 atoms, 30 k-points, bands at 11 k-points, spin-polarised): 90 s on 16 vCPUs (Intel Xeon)."]}}